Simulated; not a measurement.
{"property": "migration barrier of a dopant or an impurity", "host": "Ga2O3", "host_structure": "β-phase", "guest": "Pt", "defect": "interstitial Pt", "charge": 0, "unpaired_electrons": 0, "choice_of_charge": "A rough first look in r²SCAN tried the charges +2, +1 and 0. This one was taken as the lowest of those over part of the gap. It needn't be the stable one at a given Fermi level.", "definition": "The highest point of the lowest path that was found on which the guest can travel without end in at least one direction, counted from the defect's lowest form (a form is a relaxed local minimum), at a fixed charge and spin. As for diffusion in equilibrium, the path needn't pass through that form, though a guest that starts there has to get out of it first. The guest may take a host atom's site while that atom stays beside it (within 3.3 Å for the lowest form, unless the path has a lower one, and about 4.5 Å on the way, or 0.3 Å more in the larger cell). It leaves out the energy to form the defect, and any trapping at others.", "method": "Plane-wave PAW DFT in our DFT code, on the host's r²SCAN lattice, with the supercell fixed and all atoms free. Forms were relaxed from many starts and joined by climbing-image elastic bands, in r²SCAN at 420 eV, in 90 sites with one mean-value k-point. The search then went on from its low forms and hops in 240 sites with one mean-value k-point. In all it took 111 relaxations and 79 bands in r²SCAN. r²SCAN's barrier is from single points on the deciding structures, at 520 eV with 2×2×2 k-points. HSE06's adds to each of those the change from r²SCAN to HSE06 in the 90-site cell, where both relaxed the forms and the bands. HSE06 had no search of its own. The barrier has no spin polarisation. Single points at 420 eV, with the searches' k-points, then tested the lowest form and the highest saddle against r²SCAN's triplet and, if that lay under 2.5 eV above, against a start with opposite spins. Warnings about magnetism can come from those. There is no zero-point, thermal, spin–orbit or added dispersion term.", "known_errors": "Against measured barriers of interstitials, r²SCAN missed 13 in covalent semiconductors, mostly silicon, by 0.11 eV on average (at worst 0.75 too low); 5 of H, Li and He in TiO₂, SnO₂ and In₂O₃ by 0.42 eV on average (at worst 1.15 too low); and 10 loosely measured ones, most in nitrides, by 0.43 eV on average (at worst 1.15 too low). HSE06 did about as well. None was of a halogen or in HfO₂, ZrO₂ or Al₂O₃, and a measured barrier can include trapping or be along a harder direction. The search can miss a lower form or path. A second one, with other random starts and twice the effort, moved 3 of 97 barriers by over 0.1 eV. VASP, on the same structures, came within 0.02 eV of 18 r²SCAN barriers of closed-shell defects in hosts with a gap, on average, and 0.11 at worst.", "migration_barrier_eV": {"r2SCAN": 0.87, "HSE06": 0.92}, "r2SCAN_barrier_is_for_travel": "along [0 1 0]", "directions": {"about": "These are r²SCAN's as relaxed, and those by extent count from form A. Directions and planes are in the conventional cell, and stand for their equivalents, which together may span more dimensions than one path does. All but the lowest had a lighter search, and so are upper bounds.", "r2SCAN_barriers_by_extent_of_travel_eV": {"along [0 1 0]": 0.87, "within the (2 0 -1) plane": 2.33, "in all three dimensions": 2.78}}, "path": {"about": "Structures and energies here are r²SCAN's as relaxed, before the final single points, and energies count from form A. A letter stands for all of a form's copies by symmetry, and a hop may be taken either way. Up to five of the lowest forms are listed, with those on the path. Other atoms than those named may lie well off their sites.", "forms": {"A": {"r2SCAN_energy_eV": 0.0, "is": "Pt between the sites. Nearest to the guest are 2 O at 1.97 to 2.01 Å and 2 Ga at 2.42 to 2.44 Å."}, "B": {"r2SCAN_energy_eV": 0.0, "is": "Pt between the sites. Nearest to the guest are 2 O at 2.02 Å, 1 Ga at 2.28 Å, 1 O at 2.36 Å and 1 Ga at 2.49 Å."}, "C": {"r2SCAN_energy_eV": 1.27, "is": "Pt 0.9 Å from a site of O, with a displaced O atom 1.9 Å from it. Nearest to the guest are 1 O at 1.91 Å, 1 O at 2.18 Å and 1 Ga at 2.33 Å."}, "D": {"r2SCAN_energy_eV": 1.34, "is": "Pt between the sites. Nearest to the guest are 2 O at 1.96 to 2.05 Å and 1 Ga at 2.29 Å."}, "E": {"r2SCAN_energy_eV": 1.39, "is": "Pt between the sites. Nearest to the guest are 2 O at 1.97 to 1.98 Å and 2 Ga at 2.25 to 2.41 Å."}}, "hops": [{"hop": 1, "between": ["B", "A"], "largest_moves": "Pt by 1.0 Å and O by 0.9 Å", "r2SCAN_energies_along_it_eV": [0.0, 0.23, 0.87, 0.26, 0.0], "is_the_highest": true, "its_moments_or_occupations_change_on_the_way": true}], "a_sequence_of_hops_that_repeats": [1, 1], "at_the_highest_saddle": "Nearest to the guest are 3 O at 1.97 to 2.36 Å and 2 Ga at 2.32 to 2.45 Å."}, "r2SCAN_as_relaxed_by_sites_in_the_supercell_eV": {"90": 0.96, "240": 0.87, "90, for the larger cell's form and saddle": 0.96}, "structures": {"about": "The cells are the host's r²SCAN ones. The atoms are those within 4.5 Å of the guest, in Å from it, as r²SCAN relaxed them. The saddle needn't lie beside the lowest form.", "space_group": "C2/m (12)", "conventional_cell_ang": [[12.255, 0.0, 0.0], [0.0, 3.039, 0.0], [-1.386, 0.0, 5.64]], "supercell_ang": [[13.641, 0.0, -5.64], [-2.772, 9.117, 11.281], [-2.772, -9.117, 11.281]], "lowest_form": ["Pt 0.00 0.00 0.00", "O 1.66 0.94 -0.47", "O -1.68 -0.83 0.73", "Ga 1.71 0.78 1.52", "Ga -1.93 -0.81 -1.26", "Ga 1.53 -0.89 -1.78", "O -0.53 -0.86 -2.55", "O 1.22 -2.43 -0.57", "Ga -1.77 0.79 2.01", "O -1.43 2.30 0.80", "O 0.24 0.79 2.73", "Ga -1.74 2.21 -1.01", "Ga 1.54 -2.26 1.23", "O 2.61 -0.80 1.64", "O -2.83 0.77 -1.40", "O -0.40 2.24 -2.34", "Ga 1.53 2.34 -1.73", "O 0.20 -2.27 2.55", "Ga -1.71 -2.35 1.93", "O 1.61 0.68 -3.08", "O 3.40 -0.83 -1.39", "O -1.85 -0.76 3.32", "Ga -0.27 0.70 -3.80", "O 2.60 2.35 1.68", "O -2.81 -2.38 -1.39", "O 1.12 3.81 -0.51", "O -3.64 0.76 1.60", "Ga 0.05 -0.76 4.02", "O -1.32 -3.82 0.72", "O 1.62 -2.33 -3.13", "Ga 1.55 3.80 1.27", "Ga -1.76 -3.85 -1.06", "O 3.45 2.33 -1.45", "O -1.86 2.27 3.35", "Ga 4.29 0.75 -1.06", "Ga -0.29 -2.32 -3.84"], "highest_saddle": ["Pt 0.00 0.00 0.00", "O 1.08 -1.65 -0.07", "O -1.88 0.50 0.96", "Ga 1.44 0.47 -1.76", "O 0.75 2.22 -0.22", "Ga -2.19 0.42 -1.00", "Ga 1.42 -1.15 1.71", "O -0.91 0.46 -2.41", "Ga 1.31 1.93 1.50", "O 2.37 0.43 1.83", "O -0.04 -1.12 2.87", "Ga -1.97 -1.11 2.14", "O -1.62 -2.61 0.97", "Ga -1.99 -2.59 -0.83", "O 1.38 -1.10 -2.89", "Ga 1.25 -2.76 -1.53", "O -0.05 1.93 2.79", "O 3.19 0.42 -1.11", "O -0.67 -2.62 -2.16", "O -3.08 -1.15 -1.17", "Ga -1.98 2.00 2.15", "O 1.37 1.96 -2.91", "Ga -0.57 -1.08 -3.60", "O -3.07 2.00 -1.17", "O -1.63 3.48 0.94", "Ga 1.18 3.54 -1.47", "O 2.36 -2.71 1.94", "Ga -2.01 3.47 -0.84", "O -2.10 0.41 3.52", "Ga -0.59 1.94 -3.63", "O -0.71 3.48 -2.18", "Ga -0.22 0.42 4.22", "O 3.17 -2.68 -1.20", "Ga 4.11 -1.15 -0.83", "O 0.87 -4.25 -0.32", "O -3.87 -1.11 1.79"]}, "warnings_in_any_run_including_those_set_aside": {"cutoff_below_recommended": "The cutoff of 420 eV is below the recommended 500 eV.", "neb_electronic_states": "The barrier may be based on energies from two different electronic states.", "neb_end_point": "The last end point is at least 0.316 eV higher than another geometry on the same side of the energy maximum, so the barrier from this end point is underestimated.", "lost_moment": "An atom or the cell lost its initial magnetic moment."}, "run_times": ["a first look at one charge, with several r²SCAN relaxations side by side, in our DFT code (91 atoms): 464 s on 16 vCPUs (AMD EPYC).", "a stretch of the search, which is many r²SCAN relaxations and elastic bands, in our DFT code, 3 runs (91 to 241 atoms): 1,143 to 6,432 s each on 16 vCPUs (AMD EPYC).", "r²SCAN single point, in our DFT code, 2 runs (91 atoms): 17 to 19 s each on 16 vCPUs (AMD EPYC).", "r²SCAN single point, at the higher cutoff and on the finer mesh, in our DFT code, 2 runs (241 atoms): 296 to 327 s each on 16 vCPUs (AMD EPYC).", "relaxations in r²SCAN and then in HSE06, in our DFT code (91 atoms): 129 s on 16 vCPUs (AMD EPYC).", "elastic bands in r²SCAN and then in HSE06, with their ends' relaxations, in our DFT code (91 atoms): 468 s on 16 vCPUs (AMD EPYC).", "HSE06 single point, in our DFT code (91 atoms): 73 s on 16 vCPUs (AMD EPYC).", "r²SCAN single points that test a closed shell against spin-polarised states, in our DFT code (241 atoms): 451 s on 16 vCPUs (AMD EPYC).", "r²SCAN and HSE06 single points that test a closed shell against spin-polarised states, in our DFT code, 2 runs (91 atoms): 205 to 238 s each on 16 vCPUs (AMD EPYC)."]}